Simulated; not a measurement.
{"formula": "Rh2PdPt6", "space_group": "C2/m", "property": "band gap", "method": {"name": "HSE06, without phonons or spin–orbit coupling", "program": "dft", "known_error": "In our tests HSE06 closed several narrow gaps, of up to 0.3 eV, and an optical one of 0.75 eV. A zero can also be false where the real crystal has a lower symmetry."}, "values": {"band_gap_eV": 0.0, "band_gap_with_spin_orbit_eV": null}, "structure": {"cell": {"a": 12.46, "b": 4.732, "c": 4.688, "beta": 100.28}, "sites": [["Rh", "4i", 0.3353, 0, 0.6689], ["Pd", "2a", 0, 0, 0], ["Pt", "4i", 0.1139, 0, 0.5539], ["Pt", "4i", 0.2249, 0, 0.1137], ["Pt", "4i", 0.4447, 0, 0.2246]], "relaxed_in": "r²SCAN", "starting_structure": "a calculated one from the Alexandria database"}, "ground_state": {"method": "r²SCAN", "program": "dft", "energy_above_hull_meV_per_atom": 54, "band_gap_eV": 0.0, "band_gap_with_spin_orbit_eV": 0.0, "magnetic_order": "none"}, "notes_on_the_results": {"notes": ["HSE06 with spin–orbit coupling wasn't run, since so plain a metal would have no gap with it either."]}, "run_times": {"this_property": ["HSE06 single point with band energies (9 atoms, 120 k-points, bands at 11 k-points): 37 s on 16 vCPUs (Intel Xeon)."]}}